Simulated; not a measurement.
{"material": "amorphous Si₇₅Zr₂₅ oxynitride with 56% N", "nominal_atomic_percent": {"N": 34.15, "O": 26.83, "Si": 29.27, "Zr": 9.76}, "how_its_cells_were_made": "The learned potential PET-MAD-S 1.6 cooled 6 melts of about 100 atoms (starting temperature 3700 to 4300 K) at 81 to 96 K/ps, with its pressure corrected to DFT's, to 45% of their starting temperature, and then to 300 K in a few ps. VASP, in r²SCAN+rVV10 without spin, then relaxed each glass's atoms and volume at 0 K. Springs kept the hot anions from pairing. So fast a quench leaves more disorder than a real glass has, and the composition may really crystallise or unmix.", "cell": "Number 2 of 6. One cell's values scatter about the glass's.", "atoms_in_the_cell": {"N": 34, "O": 27, "Si": 29, "Zr": 10}, "structure": {"method": "A learned potential's quench, last relaxed in r²SCAN+rVV10 by our DFT code.", "cubic_cell_side_angstrom": 10.618, "positions_angstrom": {"N": [[7.9, 3.32, 4.94], [8.85, 4.57, 7.44], [7.46, 9.71, 2.99], [4.72, 6.74, 5.79], [2.84, 9.72, 9.04], [8.05, 10.29, 8.46], [5.83, 9.58, 9.98], [0.71, 8.77, 7.25], [3.23, 2.38, 8.16], [10.49, 2.8, 5.68], [5.65, 7.55, 8.09], [0.63, 1.18, 7.7], [3.93, 8.52, 3.9], [9.52, 1.13, 2.98], [10.41, 4.09, 1.99], [8.5, 10.5, 0.59], [1.93, 7.13, 5.34], [9.23, 7.0, 2.34], [7.87, 4.76, 2.07], [8.33, 3.06, 10.09], [3.81, 0.67, 3.27], [4.08, 4.96, 8.54], [5.73, 3.96, 0.62], [9.8, 5.84, 10.52], [5.62, 3.85, 3.61], [7.38, 7.42, 0.06], [2.92, 9.42, 1.23], [3.23, 5.65, 3.35], [1.3, 4.11, 8.4], [6.35, 9.16, 5.76], [4.81, 6.63, 10.22], [1.1, 0.44, 4.65], [10.6, 9.45, 2.18], [7.32, 1.99, 1.99]], "O": [[0.64, 10.22, 10.32], [7.41, 6.63, 6.15], [7.99, 2.35, 7.39], [1.5, 1.03, 2.11], [1.61, 7.64, 10.42], [9.41, 0.19, 6.21], [5.35, 0.85, 7.61], [3.36, 9.06, 6.48], [5.71, 6.27, 2.41], [5.42, 8.75, 1.96], [5.15, 3.09, 6.07], [1.22, 7.14, 2.74], [0.73, 4.99, 4.4], [10.09, 6.53, 6.28], [1.09, 2.25, 10.23], [2.14, 4.78, 0.52], [9.73, 8.52, 10.07], [6.36, 1.34, 10.19], [8.68, 7.13, 8.34], [2.16, 2.79, 4.09], [6.29, 1.16, 4.87], [3.59, 1.33, 0.57], [10.32, 8.39, 4.56], [2.61, 4.19, 6.12], [2.72, 7.16, 8.14], [6.56, 4.58, 8.77], [3.37, 1.16, 5.83]], "Si": [[2.88, 4.05, 7.83], [3.08, 0.38, 1.78], [3.48, 7.88, 5.35], [1.26, 3.68, 5.16], [0.16, 1.09, 6.02], [6.0, 7.89, 9.77], [5.35, 4.91, 9.85], [2.67, 1.19, 4.38], [9.97, 9.67, 0.61], [6.18, 4.69, 2.18], [2.03, 9.2, 10.46], [9.36, 5.43, 1.54], [6.29, 2.8, 4.77], [8.85, 7.12, 9.94], [8.87, 3.3, 6.3], [7.02, 2.67, 0.43], [0.44, 7.77, 5.88], [1.77, 6.17, 3.93], [7.27, 10.53, 9.96], [4.24, 6.66, 8.53], [4.31, 1.87, 6.9], [8.71, 6.19, 7.03], [0.31, 0.29, 3.09], [10.42, 7.97, 2.98], [2.38, 8.77, 7.73], [1.39, 2.38, 8.66], [8.11, 0.46, 2.22], [7.93, 3.65, 8.63], [6.1, 7.6, 6.42]], "Zr": [[7.27, 0.16, 6.61], [10.11, 10.12, 8.32], [4.33, 4.94, 4.83], [3.83, 7.57, 2.15], [8.81, 3.11, 3.03], [1.4, 3.14, 1.36], [7.23, 7.76, 2.13], [4.42, 0.42, 9.56], [1.15, 5.76, 9.82], [5.53, 9.93, 3.83]]}}, "density": {"method": "The volume that VASP's r²SCAN+rVV10 gave after the learned potential's quench.", "known_error": "It was 4% from the measured density (root mean square) in 45 oxide glasses and dense films.", "g_per_cm3": 3.65}, "thermal_conductivity": {"method": "Calculated by the harmonic theory of Allen and Feldman, in r²SCAN+rVV10 without spin, by our plane-wave PAW DFT code. That relaxed the cell's atoms again at its volume, to 0.003 eV/Å, and found its force constants by perturbation theory, at 500 eV and Γ. They were interpolated to 4×4×4 wavevectors, with the long-ranged forces of the Born charges. A mode's diffusivity sums its couplings to the others by the heat flux, and we gave that sum's delta function a Gaussian's standard deviation of 1.6 meV, which is four spacings of the lower half of the modes. The modes have Bose–Einstein statistics, and the structure is frozen at every temperature. Anharmonicity, the long free paths of sound waves, any electrons' heat and a film's interfaces are left out.", "known_error": "It usually reads low, and it failed its check on films. For about 55 bulk oxide glasses at room temperature, it gave a median 0.8 of the measured value, and 0.65 to 1.1 for eight in ten. About a quarter of those were measured as diffusivities, which we multiplied by our own heat capacities. For 19 oxide and nitride films the median was 0.8 too, but that range was 0.5 to 1.6, and it predicted the changes between one laboratory's films no better than assuming none. In–Zn and In–Ga–Zn oxides read 0.45 to 0.75, and no oxide of Hf or Zr could be checked. Other temperatures are nearly unchecked, and the cold values can be much lower still, as Si₃N₄'s was at 100 K.", "at_300_k_w_per_m_k": 0.906, "along_x_y_and_z_at_300_k_w_per_m_k": [0.924, 0.83, 0.965], "by_temperature_w_per_m_k": {"100 K": 0.385, "150 K": 0.573, "200 K": 0.715, "250 K": 0.823, "300 K": 0.906, "400 K": 1.02, "500 K": 1.09, "600 K": 1.14}}, "dielectric_response": {"method": "Perturbation theory in r²SCAN+rVV10 by our DFT code, on a shifted 2×2×2 mesh, with the ions' part from the harmonic modes at Γ. One soft mode can dominate that part in a cell.", "known_error": "These weren't themselves checked against measurements. In 356 oxide cells both constants were a median 2% above those of a method in VASP, whose static constant erred by about 25% against measured oxides. That one was 1.6 to 1.8 times too high for five of nine films with much La or Zr, and only 0.4 to 0.6 of the four highest measured constants, those of Nb₂O₅, SrTa₂O₆, LaLuO₃ and a bismuth borate.", "electronic_dielectric_constant": 4.14, "static_dielectric_constant": 10.8, "mean_born_charges_e": {"N": -2.55, "O": -2.13, "Si": 3.38, "Zr": 4.62}}, "run_times": ["r²SCAN+rVV10 relaxation, perturbation theory with a field and Allen–Feldman sums in our DFT code (100 atoms): 470 s on 16 vCPUs (AMD EPYC)."]}